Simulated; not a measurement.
{"formula": "RbK2GdNb2O8", "space_group": "P-3m1", "property": "refractive index and optical absorption", "method": {"name": "r²SCAN by independent particles, moved to HSE06's gap, without excitons, local fields, phonons or spin–orbit coupling", "program": "dft", "known_error": "We have no test on magnets, and in our tests on 54 other crystals with direct gaps over 1.2 eV, it missed the refractive index measured below the gap by 3% on average."}, "notes": ["In a magnet one shift for all transitions is crude, and those within an ion's own shell, which colour many such crystals, are missing. r²SCAN misplaces the f levels of Gd, so the transitions from or to them are unreliable.", "The onsets share the error of HSE06's gap. In our tests on 35 oxides of early transition metals to which it gave over 4 eV, HSE06's gap was always wider than the measured one, mostly an edge of absorption, by 1.0 eV on average.", "The remaining notes are on the crystal's structure and ground state.", "In a wide-gap oxide of Ti, V, Nb, Ta, Mo or W, the gap in r²SCAN is typically 0 to 15% below the measured edge of absorption, by our tests.", "r²SCAN can choose the wrong magnetic order, or give one to a crystal that really has none."], "caution": "The crystal's structure or ground state is in some doubt; see the notes after the results.", "structure": {"cell": {"a": 6.169, "c": 7.716}, "sites": [["Rb", "1a", 0, 0, 0], ["K", "2d", "1/3", "2/3", 0.3292], ["Gd", "1b", 0, 0, 0.5], ["Nb", "2d", "1/3", "2/3", 0.7705], ["O", "2d", "1/3", "2/3", 0.003], ["O", "6i", 0.1714, 0.8286, 0.6788]], "relaxed_in": "r²SCAN", "starting_structure": "a calculated one from the Open Quantum Materials Database"}, "values": {"refractive_index_at_long_wavelengths": 1.78, "electronic_permittivity": 3.18, "refractive_index_at_589_nm": 1.81, "refractive_index_at_589_nm_by_polarisation": {"across c": 1.79, "along c": 1.86}, "birefringence_at_long_wavelengths": 0.067, "birefringence_at_589_nm": 0.071, "abbe_number": 39, "onset_of_direct_absorption_at_1_per_μm_eV": 5.96, "onset_above_band_gap_eV": 0.1, "onset_of_direct_absorption_at_10_per_μm_eV": 6.32, "direct_absorption_at_589_nm_per_μm": 0, "efficiency_of_an_ideal_solar_cell_0.5_μm_thick_by_direct_absorption_percent": 0.0}, "ground_state": {"method": "r²SCAN", "program": "dft", "energy_above_hull_meV_per_atom": 17, "magnetic_order": "ferromagnetic", "kind_of_order_is_decided_in_this_method": false}, "notes_on_the_results": {"notes": ["Every transition is moved up by 1.09 eV, which makes the least direct gap 5.89 eV, as in HSE06. The band gap in HSE06 is 5.86 eV, and without phonons nothing is absorbed between the two.", "The transition across r²SCAN's least direct gap, at Γ, is weak: its Kane energy 2|p|²/m is 0.73 eV, as a mean over polarisations (0.11 across c and 2.0 along c). Several states lie at each end, and the Kane energy is summed over those at one end. The first transition at that point whose mean Kane energy is 1 eV or more lies 0.31 eV higher.", "Some polarisation reaches 1 per μm at 5.90 eV, and at 6.15 eV all of them do, a spread of 0.25 eV. By axis, it is first reached at 6.15 eV across c and 5.90 eV along c.", "Up to 13 eV, the mean ε₂, smoothed by 0.1 eV, has peaks of 4.2 at 7.1 eV, 4.3 at 8.3 eV and 4.1 at 10.4 eV.", "The remaining notes are on the crystal's structure and ground state.", "The magnetic order is undecided, since the lowest states are too close to rank with confidence.", "The gap depends on the order: in r²SCAN and on the same k-points, another state, with opposed spins and no net moment, has a gap that is 0.09 eV wider."]}, "run_times": {"this_property": ["HSE06 single point with band energies (14 atoms, 18 k-points, bands at 2 k-points, spin-polarised): 35 s on 16 vCPUs (Intel Xeon).", "r²SCAN single point with independent-particle optics (14 atoms, 144 k-points, 136 bands, k·p interpolation between the k-points, spin-polarised): 2.1 min on 4 vCPUs (Intel Xeon).", "r²SCAN single point with independent-particle optics (14 atoms, 144 k-points, 1 k-point for the optics, 53 empty bands, spin-polarised): 89 s on 4 vCPUs (Intel Xeon).", "Together these used 24 vCPU-minutes."]}}